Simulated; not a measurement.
{"formula": "C14H28N2O8", "space_group": "P-1", "property": "spin–orbit splittings at the band edges", "method": {"name": "r²SCAN with spin–orbit coupling", "program": "dft", "known_error": "In our tests on 11 semiconductors with no atom heavier than tellurium, r²SCAN's split-off energies were typically 5% under the measured ones (in Carrier and Wei, arXiv:cond-mat/0403409), while its gaps are usually too narrow, and its spin splittings have had only one test against measurement (Sakano et al., arXiv:1205.3005)."}, "notes": ["The bands, and so the gap, were made self-consistent with spin–orbit coupling, with no atom moved.", "The crystal has an inversion, which with time reversal keeps every level twofold, so no band's spins are split.", "Coordinates of k are in the reciprocal axes of the conventional cell.", "The remaining notes are on the crystal's structure and ground state.", "In a crystal of molecules, the gap in r²SCAN+rVV10 was typically 35 to 45% narrower than by G₀W₀ in our tests."], "structure": {"cell": {"a": 5.477, "b": 8.387, "c": 8.803, "alpha": 97.1, "beta": 92.7, "gamma": 95.62}, "sites": [["C", "2i", 0.061, 0.4508, 0.0549], ["C", "2i", 0.0816, 0.8194, 0.0842], ["C", "2i", 0.2833, 0.3816, 0.6273], ["C", "2i", 0.3096, 0.2261, 0.0668], ["C", "2i", 0.2978, 0.9122, 0.6498], ["C", "2i", 0.3789, 0.447, 0.4859], ["C", "2i", 0.379, 0.9468, 0.4946], ["H", "2i", 0.0621, 0.5833, 0.8578], ["H", "2i", 0.0141, 0.9219, 0.1511], ["H", "2i", 0.029, 0.7603, 0.5392], ["H", "2i", 0.1704, 0.8562, -0.0161], ["H", "2i", 0.2297, 0.3334, 0.8745], ["H", "2i", 0.2087, 0.7664, 0.1569], ["H", "2i", 0.2284, 0.516, 0.1128], ["H", "2i", 0.2171, 0.1911, 0.166], ["H", "2i", 0.2327, 1.0039, 0.4397], ["H", "2i", 0.236, 0.5125, 0.4382], ["H", "2i", 0.368, 0.1216, -0.0016], ["H", "2i", 0.3881, 0.833, 0.4208], ["H", "2i", 0.3944, 0.3441, 0.3987], ["H", "2i", 0.4651, 0.3157, 0.1041], ["O", "2i", 0.0796, 0.2931, 0.6124], ["O", "2i", 0.1043, 0.8049, 0.6504], ["O", "2i", 0.4048, 0.4164, 0.7539], ["O", "2i", 0.4019, 0.9787, 0.7699], ["N", "2i", 0.1332, 0.2996, 0.9699]], "relaxed_in": "r²SCAN+rVV10", "starting_structure": "a measured one from the Crystallography Open Database"}, "values": {"r²SCAN_gap_without_the_coupling_eV": 5.2, "r²SCAN_gap_with_the_coupling_eV": 5.2, "valence_top_at": "zone-boundary point k = (0.5, −0.5, 0.5)", "conduction_bottom_at": "zone-boundary point k = (0, 0.5, 0)", "valence_spin_splitting_meV": 0, "valence_spin_splitting_coefficient_α_eV_Å": 0, "conduction_spin_splitting_meV": 0, "conduction_spin_splitting_coefficient_α_eV_Å": 0}, "ground_state": {"method": "r²SCAN+rVV10", "program": "dft", "energy_above_hull_meV_per_atom": 112, "magnetic_order": "none"}, "notes_on_the_results": {"notes": ["Without the coupling, neither edge is a threefold level that lies clear of the other bands, so no split-off energy is given.", "The remaining notes are on the crystal's structure and ground state.", "Its volume ends 7% smaller than in the measured structure from which it began. The calculation leaves out thermal and zero-point expansion."]}, "run_times": {"this_property": ["r²SCAN single point, 2 runs (52 atoms): 8 s (24 k-points) and 13 s (112 k-points) on 16 vCPUs (AMD EPYC).", "r²SCAN single point with band energies, 2 runs (52 atoms, 24 k-points): 10 s (bands at 44 k-points) and 30 s (bands at 105 k-points) on 16 vCPUs.", "r²SCAN+SOC single point with band energies (52 atoms, 24 k-points, with a search for the band edges over many further k-points): 19 s on 16 vCPUs (AMD EPYC).", "Together these used 21 vCPU-minutes."]}}